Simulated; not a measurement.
{"formula": "In8Sn", "space_group": "I4/mmm", "property": "electric field gradients and quadrupole couplings", "method": {"name": "r²SCAN", "program": "dft", "known_error": "In our tests on 74 crystals, 83 quadrupole couplings of various elements lay typically 10% from the measured ones, and within 25% four times in five, though small ones can be far off."}, "notes": ["The gradients are for atoms at rest. Vzz is the tensor's principal value of largest size. A coupling is the size of eQVzz/h, for the isotope's tabulated quadrupole moment Q (Stone, IAEA, INDC(NDS)-0833, 2021). A site's number counts its element's sites in the structure's order.", "Spin–orbit coupling is left out, which can move the gradients at and beside In and Sn. In our tests it moved some heavy elements' by next to nothing, and Bi's in Bi₂Se₃ by over half.", "The remaining notes are on the crystal's structure and ground state.", "r²SCAN puts grey tin, the reference for Sn, about 0.1 eV per atom too far below white tin, the metal (against the real difference in Mehl et al., arXiv:2010.07168). So a metal's formation energy can be about 0.1 eV too high for each Sn atom, as our fit to measured intermetallics also finds, with a wide scatter. That changes its energy above the hull only where elemental Sn is a competing phase."], "caution": "Some of these results are doubtful; see the notes after them.", "structure": {"cell": {"a": 9.531, "c": 5.231}, "sites": [["In", "8h", 0.3337, 0.3337, 0], ["In", "8i", 0.3329, 0, 0], ["Sn", "2a", 0, 0, 0]], "relaxed_in": "r²SCAN", "starting_structure": "a calculated one from the Alexandria database"}, "values": {"sites": {"In1": {"Vzz_1e21_V_per_m2": 5.19, "asymmetry": 0.15, "Vzz_axis": "along c", "isotope": "115In", "quadrupole_coupling_size_MHz": 96.8, "highest_NQR_line_MHz": 16.1}, "In2": {"Vzz_1e21_V_per_m2": 4.96, "asymmetry": 0.05, "Vzz_axis": "along c", "isotope": "115In", "quadrupole_coupling_size_MHz": 92.7, "highest_NQR_line_MHz": 15.4}, "Sn": {"Vzz_1e21_V_per_m2": 6.1, "asymmetry": 0.0}}}, "ground_state": {"method": "r²SCAN", "program": "dft", "energy_above_hull_meV_per_atom": 19, "magnetic_order": "none"}, "notes_on_the_results": {"notes": ["By Löwdin's projections, In1's p orbital along the axis of Vzz holds 0.52 electrons, and the two across it 0.59 each on average; In2's p orbital along the axis of Vzz holds 0.52 electrons, and the two across it 0.58 each on average. These counts move charge from anions to cations, so they compare only between sites with like neighbours, and to about 0.03 electron. In our tests an imbalance of under 0.2 electron followed the gradient poorly.", "At Sn, a coarser mesh of k-points may change the gradient by up to a quarter, or by 0.04 × 10²¹ V/m² where it is small."]}, "run_times": {"this_property": ["r²SCAN single point with electric field gradients (9 atoms, 2,048 k-points): 15 s on 16 vCPUs (AMD EPYC).", "r²SCAN single point with electric field gradients (9 atoms, 768 k-points): 27 s on 4 vCPUs (AMD EPYC).", "r²SCAN single point (9 atoms, 360 k-points): 22 s on 4 vCPUs (AMD EPYC).", "Together these used 7.3 vCPU-minutes."]}}